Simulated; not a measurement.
{"material": "amorphous Al₅₆Si₃₀La₁₄ oxide", "family": "amorphous high-κ oxides", "design": {"base": "Al", "second": "Si", "second_percent": 30, "third": "La", "third_percent": 14, "fourth": null, "fourth_percent": 0, "nitrogen": 0}, "nominal_atomic_percent": {"Al": 21.13, "La": 5.28, "O": 62.26, "Si": 11.32}, "method": "One cell of this glass, which learned potentials quenched from the melt and DFT then relaxed. One cell's values scatter about the glass's. Springs kept the hot anions from pairing. So fast a quench leaves more disorder than a real glass has, and the composition may really crystallise or unmix. VASP then calculated the cells in r²SCAN+rVV10 at one k-point, without spin. A learned potential proposes how the ions follow a strain or a field, and directions in which it slides are pinned. That can leave one cell's modulus a fifth too high. The moduli are Voigt's averages, an upper bound. Neighbours are counted within 1.32 times the cation's usual distance to its three nearest anions, and their means are over the cations. The mean bond length averages each kind of bond's median. The formation energy is from the elements' crystals and molecules, with no correction. The electrons' responses are plain r²SCAN's. The spectrum is of independent electrons on a finer mesh, with the empty bands raised by HSE06's shift. Tauc's line is fitted where α is 30,000 to 200,000 per cm, and no gap is given where it ends well below the cells' lowest transitions. The index is at 633 nm, from ε∞ in a finite field, with that spectrum's dispersion.", "check_against_measurements": {"summary": "Against measurements on dense films and bulk glasses of oxides and oxynitrides, this method's mean error, and its root-mean-square error in a change, were: density 1% low and 5% (45 cases); Young's modulus 18% low and 21% (29 cases); index 1% high and 3% (34 cases); dielectric constant κ 3% low and 37% (76 cases); Tauc gap 13% low and 23% (31 cases, and 1 with no value). Over amorphous materials of all sorts, they were 1% high and 2% for 50 bond lengths, and 1% high and 13% for 53 coordination numbers. No formation energy or thermal conductivity was compared.", "properties": {"density": {"bar": "met", "least_change_taken_as_resolved": "12%"}, "Young's modulus": {"bar": "missed, with an error in a change of 21% (23% among films), against a bar of 11% and 64% for predicting no change", "least_change_taken_as_resolved": "26%"}, "refractive index": {"bar": "missed, with an error in a change of 4.1% among films, against a bar of 3.5% and 19% for predicting no change", "least_change_taken_as_resolved": "7%"}, "dielectric constant κ": {"bar": "missed, with an error in a change of 37% (45% among films), against a bar of 15% and 90% for predicting no change", "least_change_taken_as_resolved": "57%"}, "Tauc gap": {"bar": "missed, with an error in a change of 23%, against a bar of 9% and 39% for predicting no change", "least_change_taken_as_resolved": "26%"}, "mean bond length": {"bar": "missed, with an error in a change of 2.7% among films, against a bar of 2% and 22% for predicting no change", "least_change_taken_as_resolved": "4%"}, "mean coordination number": {"bar": "missed, with an error in a change of 13% (15% among films), against a bar of 10% and 69% for predicting no change", "least_change_taken_as_resolved": "17%"}}}, "atoms_in_the_cell": {"Al": 21, "La": 5, "O": 61, "Si": 11}, "density_g_per_cm3": 3.425, "youngs_modulus_gpa": 88.79, "mean_coordination": 4.514, "mean_bond_length_angstrom": 1.882, "formation_energy_ev_per_atom": -3.205, "static_dielectric_constant": 9.067, "refractive_index": 1.674, "tauc_gap_ev": 6.321, "bulk_modulus_gpa": 75.468, "shear_modulus_gpa": 34.047, "electronic_dielectric_constant": 2.762, "hse06_gap_between_levels_at_gamma_ev": 5.442, "failures": [], "structure_from_the_learned_potential": {"cubic_cell_side_angstrom": 10.727, "positions_angstrom": {"Al": [[9.063, 8.846, 8.282], [2.35, 3.509, 0.45], [10.009, 10.6, 0.167], [1.214, 3.595, 5.752], [2.697, 9.724, 4.472], [7.072, 4.946, 0.27], [8.9, 4.839, 5.856], [9.63, 3.133, 10.667], [2.095, 1.037, 6.542], [8.947, 1.933, 2.285], [10.585, 10.17, 2.977], [1.993, 10.489, 9.474], [1.161, 7.553, 3.896], [3.636, 7.969, 8.76], [6.889, 1.76, 0.24], [1.079, 2.629, 8.905], [2.721, 5.095, 3.931], [4.638, 7.274, 3.165], [6.373, 9.479, 9.352], [9.953, 1.072, 5.178], [0.012, 5.366, 8.069]], "La": [[9.885, 5.397, 2.875], [3.193, 9.757, 1.371], [7.183, 9.152, 1.641], [5.619, 9.634, 6.163], [5.897, 5.908, 7.714]], "O": [[9.493, 3.52, 1.824], [8.461, 6.036, 0.91], [2.986, 10.353, 6.063], [3.091, 2.482, 6.354], [5.275, 2.35, 10.66], [1.238, 6.55, 7.75], [7.985, 8.483, 4.914], [4.901, 9.157, 8.423], [1.374, 9.168, 3.162], [2.186, 5.254, 5.664], [4.727, 2.113, 3.366], [10.019, 5.156, 9.733], [6.936, 0.142, 10.313], [4.247, 5.765, 3.813], [10.352, 4.245, 5.007], [7.75, 3.338, 10.662], [6.033, 7.206, 5.768], [10.085, 9.981, 4.676], [1.568, 0.967, 8.25], [7.389, 9.179, 7.913], [3.522, 0.367, 10.185], [9.228, 1.386, 0.604], [4.825, 4.063, 7.51], [1.972, 7.856, 5.384], [7.708, 1.544, 7.735], [9.865, 0.507, 6.856], [5.535, 5.278, 0.88], [9.917, 8.482, 6.838], [4.041, 7.411, 1.481], [9.336, 7.765, 9.625], [6.325, 0.001, 4.193], [0.827, 1.811, 5.567], [8.371, 1.9, 5.114], [6.476, 8.29, 10.615], [4.251, 6.589, 9.683], [9.323, 5.791, 7.19], [2.902, 2.859, 9.586], [2.737, 2.295, 1.612], [2.636, 0.564, 3.519], [7.442, 5.767, 9.447], [5.79, 2.017, 6.033], [4.64, 1.472, 8.179], [9.927, 2.263, 8.976], [8.072, 5.789, 4.536], [5.231, 10.66, 1.865], [1.001, 10.631, 0.19], [7.15, 1.606, 2.165], [9.613, 9.634, 1.623], [9.453, 10.416, 9.178], [2.355, 3.365, 3.938], [1.458, 6.056, 3.104], [6.423, 7.39, 3.163], [0.851, 3.818, 7.586], [10.2, 7.481, 4.273], [7.531, 3.935, 6.489], [10.145, 1.144, 3.264], [2.328, 8.811, 9.474], [0.714, 3.227, 10.594], [3.668, 7.138, 7.172], [2.911, 5.098, 0.767], [4.018, 8.797, 3.812]], "Si": [[4.577, 2.598, 6.988], [3.092, 2.096, 3.156], [2.252, 6.685, 6.533], [7.375, 2.342, 6.311], [4.178, 6.065, 0.497], [9.206, 1.042, 8.175], [7.124, 7.106, 4.605], [8.883, 6.301, 10.037], [4.151, 1.779, 9.701], [5.805, 0.943, 3.017], [9.561, 8.573, 5.316]]}}, "structure_relaxed_by_dft": {"cubic_cell_side_angstrom": 10.727, "positions_angstrom": {"Al": [[9.068, 8.843, 8.28], [2.344, 3.507, 0.439], [9.996, 10.6, 0.163], [1.226, 3.588, 5.763], [2.7, 9.72, 4.466], [7.072, 4.945, 0.279], [8.906, 4.85, 5.878], [9.629, 3.14, 10.653], [2.083, 1.026, 6.54], [8.946, 1.929, 2.274], [10.594, 10.177, 2.972], [1.988, 10.479, 9.475], [1.17, 7.549, 3.888], [3.648, 7.97, 8.757], [6.897, 1.763, 0.232], [1.077, 2.617, 8.904], [2.727, 5.085, 3.938], [4.642, 7.266, 3.165], [6.374, 9.489, 9.348], [9.947, 1.079, 5.174], [0.029, 5.364, 8.085]], "La": [[9.893, 5.368, 2.897], [3.191, 9.736, 1.36], [7.17, 9.161, 1.641], [5.614, 9.648, 6.158], [5.905, 5.889, 7.704]], "O": [[9.496, 3.516, 1.814], [8.463, 6.033, 0.92], [2.99, 10.351, 6.057], [3.075, 2.479, 6.354], [5.284, 2.352, 10.648], [1.251, 6.553, 7.764], [7.998, 8.499, 4.899], [4.901, 9.169, 8.424], [1.377, 9.161, 3.15], [2.193, 5.252, 5.669], [4.724, 2.125, 3.368], [10.019, 5.144, 9.742], [6.934, 0.145, 10.307], [4.255, 5.754, 3.812], [10.357, 4.25, 5.033], [7.753, 3.342, 10.657], [6.047, 7.219, 5.776], [10.111, 9.987, 4.677], [1.561, 0.957, 8.25], [7.394, 9.18, 7.913], [3.513, 0.368, 10.186], [9.214, 1.386, 0.592], [4.809, 4.054, 7.534], [1.97, 7.858, 5.383], [7.693, 1.556, 7.739], [9.837, 0.498, 6.847], [5.53, 5.271, 0.884], [9.923, 8.472, 6.837], [4.044, 7.405, 1.481], [9.345, 7.764, 9.629], [6.326, 0.016, 4.201], [0.816, 1.809, 5.574], [8.368, 1.916, 5.117], [6.466, 8.299, 10.613], [4.27, 6.592, 9.671], [9.334, 5.797, 7.215], [2.899, 2.85, 9.579], [2.738, 2.311, 1.612], [2.634, 0.559, 3.517], [7.442, 5.769, 9.456], [5.782, 2.033, 6.026], [4.637, 1.461, 8.172], [9.922, 2.261, 8.966], [8.081, 5.802, 4.56], [5.212, 10.67, 1.873], [0.992, 10.633, 0.187], [7.146, 1.605, 2.159], [9.6, 9.645, 1.626], [9.447, 10.413, 9.177], [2.352, 3.358, 3.954], [1.466, 6.045, 3.11], [6.426, 7.394, 3.166], [0.857, 3.817, 7.593], [10.21, 7.484, 4.265], [7.528, 3.952, 6.504], [10.138, 1.146, 3.264], [2.352, 8.803, 9.51], [0.712, 3.207, 10.588], [3.679, 7.146, 7.165], [2.899, 5.107, 0.725], [4.023, 8.79, 3.812]], "Si": [[4.565, 2.594, 6.987], [3.088, 2.095, 3.156], [2.257, 6.686, 6.535], [7.367, 2.357, 6.313], [4.18, 6.065, 0.485], [9.192, 1.037, 8.173], [7.134, 7.12, 4.606], [8.887, 6.299, 10.045], [4.152, 1.775, 9.697], [5.803, 0.955, 3.018], [9.575, 8.579, 5.31]]}}, "run_times": ["melt and quench on the learned potential PET-MAD-S 1.6, 6 runs (98 to 101 atoms): 3,448 to 4,534 s each on 4 vCPUs (AMD EPYC, Intel Xeon).", "r²SCAN+rVV10 relaxation in VASP, 6 runs (98 to 101 atoms): 207 to 1,031 s each on 16 vCPUs (AMD EPYC, Intel Xeon).", "r²SCAN response to a field in VASP, 4 runs (98 to 101 atoms): 802 to 1,824 s each on 16 vCPUs (AMD EPYC, Intel Xeon).", "r²SCAN+rVV10 force constants in VASP, 4 runs (98 to 101 atoms): 414 to 833 s each on 16 vCPUs (AMD EPYC, Intel Xeon).", "r²SCAN+rVV10 elastic constants in VASP, 6 runs (98 to 101 atoms): 696 to 1,156 s each on 16 vCPUs (AMD EPYC, Intel Xeon).", "HSE06 levels in VASP, 4 runs (98 to 101 atoms): 140 to 191 s each on 16 vCPUs (AMD EPYC, Intel Xeon).", "r²SCAN optical spectrum in VASP, 4 runs (98 to 101 atoms): 514 to 1,035 s each on 16 vCPUs (AMD EPYC, Intel Xeon)."]}